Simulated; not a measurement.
{"formula": "Ag2SnTe3", "space_group": "Cc", "property": "refractive index and optical absorption", "method": {"name": "r²SCAN with spin–orbit coupling, by independent particles, with the shift that would give HSE06's gap without the coupling, and without excitons, local fields or phonons", "program": "dft"}, "notes": ["Optical spectrum by independent particles, in the DFT code with r²SCAN and spin–orbit coupling, on the structure that r²SCAN+rVV10 relaxed, without excitons, local fields or phonons. Each transition is smeared by 0.1 eV, which limits how well an onset is placed.", "The remaining notes are on the crystal's structure and ground state.", "r²SCAN+rVV10 puts Cu's and Ag's filled d levels too high, so such a compound's gap is typically 0.6 to 1.1 eV too narrow, and can close."], "caution": "Some of these results are doubtful; see the notes after them.", "values": {"refractive_index_at_589_nm": null, "onset_of_direct_absorption_at_1_per_μm_eV": null}, "structure": {"cell": {"a": 7.773, "b": 13.669, "c": 7.814, "beta": 108.41}, "sites": [["Ag", "4a", 0, 0.0878, 0], ["Ag", "4a", 0.0363, 0.2592, 0.5285], ["Sn", "4a", 0.0391, 0.414, 0.034], ["Te", "4a", 0.3881, 0.0813, 0.1495], ["Te", "4a", 0.4082, 0.249, 0.6565], ["Te", "4a", 0.4105, 0.4144, 0.131]], "relaxed_in": "r²SCAN+rVV10", "starting_structure": "a calculated one from the Open Quantum Materials Database"}, "ground_state": {"method": "r²SCAN+rVV10", "program": "dft", "energy_above_hull_meV_per_atom": 39, "magnetic_order": "none"}, "notes_on_the_results": {"notes": ["Since the unshifted direct gap with the coupling is so narrow, none of the figures in these notes is given as a value.", "Every transition is moved up by 0.26 eV, which without the coupling would make the least direct gap 0.41 eV, as in HSE06. The coupling narrows r²SCAN's least direct gap by 0.13 eV, to 0.02 eV, which the shift makes 0.28 eV. The band gap is taken as 0.28 eV too, since the change in r²SCAN's would leave the one in HSE06 at 0.32 eV, above that direct gap.", "Averaged over polarisations, absorption reaches 1 per μm (10⁴ cm⁻¹) at 0.33 eV, which is 0.06 eV above the band gap of 0.28 eV, and 10 per μm at 0.98 eV. At 589 nm (2.10 eV) it is 23 per μm.", "The polarisations' onsets lie close together: their spread, from where one reaches 1 per μm to where all do, is 0.02 eV.", "Up to 7 eV, the mean ε₂, smoothed by 0.1 eV, has peaks of 9.6 at 1.4 eV and 9.9 at 4.3 eV.", "With the ions held, the mean permittivity is 15.53 in the static limit, for a long-wave index of 3.94 and a birefringence of 0.334. At 589 nm the mean refractive index is 2.95 (2.83 at 32° from c, 2.99 at 14° from a and 3.02 along b), with a birefringence of 0.197. That photon's energy lies above the direct gap, so the index there is the real part of a complex one, and can change fast with the wavelength. The mean index rises by 0.0075 from 656 to 486 nm, for an Abbe number of 260.3, which doesn't count, since the crystal absorbs at or near those wavelengths.", "Sunlight (AM1.5G) offers 69.0 mA/cm² above the band gap of 0.28 eV, of which a film 500 nm thick on a mirror, with no reflection at its front, absorbs 67.9. With only the radiative loss of a perfect absorber with that gap, the film's efficiency would be 4.1%.", "Without the coupling, by the same functional and shift, absorption would reach 1 per μm at 0.41 eV, which is at its band gap of 0.41 eV; at 589 nm the absorption would be 22 per μm and the index 2.94; the film's efficiency would be 10.0%.", "The shift exceeds the unshifted direct gap with the coupling, so the strength of the absorption near the edge is uncertain. The coupling could be strong enough here to have inverted the bands, which this crystal's symmetry wouldn't show. If it has, this isn't an ordinary insulator's spectrum. With the coupling the unshifted direct gap is under 0.15 eV. In this sum one k-point at so narrow a gap stands for its whole cell of the mesh, or is missed, so the absorption near the edge and the permittivity can be out several times over."], "on_the_method": {"known_error": "Our tests don't cover a spectrum that fails its checks."}}, "run_times": {"this_property": ["r²SCAN single point, 2 runs (12 atoms): 15 s (3×3×3 k-mesh) and 34 s (96 k-points) on 4 vCPUs (AMD EPYC).", "r²SCAN single point with band energies (12 atoms, 4×4×4 k-mesh, bands at 94 k-points): 33 s on 16 vCPUs (AMD EPYC).", "r²SCAN single point with band energies, 3 runs (12 atoms, 4×4×4 k-mesh): from 37 s (bands at 16 k-points) to 43 s (bands at 23 k-points) on 4 vCPUs (AMD EPYC), summing to 2.0 min.", "HSE06 single point with band energies, 2 runs (12 atoms, 36 k-points, bands at 5 k-points): 84 to 97 s each on 16 vCPUs (AMD EPYC).", "HSE06 single point (12 atoms, 36 k-points): 3.9 min on 16 vCPUs (AMD EPYC).", "r²SCAN+SOC single point with band energies (12 atoms, 36 k-points, with a search for the band edges over many further k-points): 72 s on 16 vCPUs (AMD EPYC).", "r²SCAN+SOC ground state and band symmetries (12 atoms, 4×4×4 k-mesh): 2.3 min on 16 vCPUs (AMD EPYC).", "r²SCAN+SOC single point with independent-particle optics (12 atoms, 80 k-points, 640-point k-mesh for the optics, 338 bands): 13 min on 16 vCPUs (AMD EPYC).", "r²SCAN single point with independent-particle optics (12 atoms, 80 k-points, 640-point k-mesh for the optics, 169 bands): 1.8 min on 16 vCPUs (AMD EPYC).", "r²SCAN single point with independent-particle optics (12 atoms, 100 k-points, 169 bands, k·p interpolation between the k-points): 3.0 min on 4 vCPUs (AMD EPYC).", "Together these used 7.2 vCPU-hours."]}}